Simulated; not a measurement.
{"formula": "TlCr2HfO8", "space_group": "P2/c", "property": "magnetic ground state among collinear orders", "method": {"name": "r²SCAN+U (U = 1 eV on Cr)", "program": "dft", "known_error": "On oxides and halides with a U in our tests, it told rightly whether a magnet has a net moment or is an antiferromagnet in 158 of 184, missed measured ordered moments by 0.3 μB on average, and gave an order to 10 of 11 that really have none. Its competing phases and elements may have used any of our builds. Put on one zero, their energies agreed within 0.13 meV per atom in nine of ten, but about one magnetic run in fifty ended in another state."}, "notes": ["The moments are spins alone, and a site's is that within a sphere whose radius is about 0.4 of its atom's shortest bond.", "A label such as O4 counts that element's sites, in the structure's order.", "The values with spin–orbit coupling rest on a further run, with no atom moved and the spins started along c. All the others leave it out.", "The polarisation is averaged over about 0.1 eV."], "caution": "Some of these results are doubtful; see the notes after them.", "values": {"magnetic_order": "ferromagnetic", "kind_of_order_is_decided_in_this_method": false, "net_moment_μB_per_formula_unit": 1.0, "magnetisation_T": 0.057, "site_moments_μB": {"Cr": 0.44, "O4": -0.03, "O1": -0.04}, "spin_polarisation_at_fermi_level_percent": 100, "whole_band_gap_of_the_insulating_spin_eV": 2.95, "with_spin_orbit": {"sizes_of_spin_moments_μB": {"Cr": 0.44}, "net_spin_moment_μB_per_formula_unit": 1.0}, "without_it_on_the_same_k_points": {"sizes_of_spin_moments_μB": {"Cr": 0.44}, "net_spin_moment_μB_per_formula_unit": 1.0}, "list_of_orders": [{"order": "parallel spins", "energy_meV_per_magnetic_atom": 0}, {"order": "spins opposed in none of the Cr–Cr pairs at 4.45 Å, none at 4.85 Å, all at 4.98 Å and none at 7.36 Å", "energy_meV_per_magnetic_atom": 2.8}, {"order": "spins opposed in none of the Cr–Cr pairs at 4.45 Å, half at 4.85 Å, none at 4.98 Å and none at 7.36 Å", "energy_meV_per_magnetic_atom": 4.7}, {"order": "spins opposed in none of the Cr–Cr pairs at 4.45 Å, half at 4.85 Å, none at 4.98 Å and all at 7.36 Å", "energy_meV_per_magnetic_atom": 18.8}, {"order": "spins opposed in all of the Cr–Cr pairs at 4.45 Å, half at 4.85 Å, all at 4.98 Å and none at 7.36 Å", "energy_meV_per_magnetic_atom": 21}]}, "structure": {"cell": {"a": 7.87, "b": 5.654, "c": 9.234, "beta": 92.95}, "sites": [["Tl", "2e", 0, 0.2304, 0.25], ["Cr", "4g", 0.2791, 0.2547, 0.8895], ["Hf", "2f", 0.5, 0.2456, 0.25], ["O", "4g", 0.0849, 0.2424, 0.9316], ["O", "4g", 0.3176, 0.4985, 0.7913], ["O", "4g", 0.3216, 0.006, 0.7941], ["O", "4g", 0.4113, 0.2521, 0.0377]], "relaxed_in": "r²SCAN+U (U = 1 eV on Cr)", "starting_structure": "a calculated one from the Alexandria database"}, "ground_state": {"method": "r²SCAN+U", "program": "dft", "energy_above_hull_meV_per_atom": 77}, "notes_on_the_results": {"notes": ["By their coarse meshes of k-points, the list's energies can be several meV off.", "The crystal's relaxation began in space group C2/m with 12 atoms in the primitive cell, and didn't keep that symmetry.", "The magnetic order is undecided, since an order that lay near or below parallel spins in rougher runs has no final run on this structure. The values are for the lowest that has one.", "This is the lowest state found from 19 collinear starts. The list's distances and energies, per Cr, are from rougher runs with fewer k-points, on the structure to which parallel spins first relaxed. With the two compared states relaxed and with the full k-points, the best other state of short period lies 17.5 meV per Cr higher. An order that turns over less often, as with two layers up and two down, or unevenly, as with one spin in four, lies closer to parallel spins, at +7.4 meV per Cr with the full k-points, but isn't counted as the best other state. The list leaves out further states, from +31 up.", "Parallel spins gain 15.0 meV per Cr by a distortion that changes the crystal's symmetry, to which an opposed order led.", "Another order, which lay 2.8 meV per Cr above parallel spins in the rougher runs, has no final run on this state's structure. So their lead may be smaller.", "The electrons with a U may settle in several states, and this is the lowest that a search found in this cell.", "It is a half-metal, with its gap in the minority spin.", "The crystal comes out as a metal with its U, which suits insulators: a U favours moments, and an order of charges or orbitals that would open a gap can be missed."]}}